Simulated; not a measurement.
{"formula": "Y6AuSe3S2", "space_group": "C2/m", "property": "orbital make-up of the electronic states", "method": {"name": "r²SCAN, with Löwdin's projections of the states", "program": "our DFT code", "known_error": "In our tests on 61 crystals, our DFT code and VASP agreed within 0.05 eV on a centre and 1 point on a share nine times in ten, but another choice of orbitals often changes a share by 10 to 60% of itself, and typically moves a centre by 0.1 eV, or by 0.3 for an early metal's d and 0.7 for a metal's p."}, "notes": ["Our DFT code projects the states on free atoms' orbitals, made orthogonal by Löwdin's method, and our own script averages over energy, so counts and shares are approximate.", "A shell's centre is the mean energy of the middle 80% of its filled states, over all its element's atoms, and its marks are the means around their 10% and 90% points. Its count includes its share of the bonds, so a formally empty shell has one too.", "Energies are from the Fermi level, and states are counted down to −12 eV, or −17 for Y 4d, Se 4p and S 3p. A shell may have gaps between its marks, so its centre is a mean and needn't be a level. Weight in a distant band can pull a mark far out, and the centre too.", "Densities of states are of both spins, and are converged to about 5%, except beside narrow peaks and in dips. Those at the Fermi level are averaged over about 0.1 eV, so beside a steep edge they take in its tail.", "The rest of the states lies in shells that aren't named, such as most elements' outer s, or in no orbital, as between the atoms. Most metals' empty p shells aren't projected on, so their neighbours' counts and shares take in part of that weight.", "The d shell of Y is wide enough to take in part of the neighbours' states, so its weight in the filled states and at the Fermi level can be too high.", "These states are calculated without spin–orbit coupling, which would split Au 5d and Se 4p."], "values": {"filled_shells": {"Y 4d": {"electrons_per_atom": 2.2, "centre_eV": null, "lower_mark_eV": null, "upper_mark_eV": -0.4}, "Au 5d": {"electrons_per_atom": 9.4, "centre_eV": -5.47, "lower_mark_eV": -5.8, "upper_mark_eV": -4.7}, "Se 4p": {"electrons_per_atom": 4.6, "centre_eV": -4.88, "lower_mark_eV": -6.1, "upper_mark_eV": -4.0}, "S 3p": {"electrons_per_atom": 4.7, "centre_eV": -5.27, "lower_mark_eV": -6.3, "upper_mark_eV": -4.3}}, "states_at_the_fermi_level_per_eV_per_atom": 0.35, "mean_states_per_eV_per_atom_in_ranges_from_the_fermi_level": {"−1.5 to 0 eV": 0.39, "−0.3 to 0 eV": 0.33, "0 to 0.3 eV": 0.35, "0 to 1.5 eV": 0.5}, "shares_at_the_fermi_level_percent": {"Y 4d": 76, "Se 4p": 6, "S 3p": 2, "Au 5d": 1, "the rest": 15}, "states_at_the_fermi_level_per_eV_per_atom_of_its_element": {"Y 4d": 0.53, "Au 5d": 0.053, "Se 4p": 0.08, "S 3p": 0.049}}, "structure": {"cell": {"a": 7.005, "b": 12.115, "c": 7.043, "beta": 109.28}, "sites": [["Y", "4i", 0.2566, 0, 0.7625], ["Y", "8j", 0.2464, 0.1679, 0.2372], ["Au", "2a", 0, 0, 0], ["Se", "2d", 0, 0.5, 0.5], ["Se", "4h", 0, 0.1684, 0.5], ["S", "4g", 0, 0.3341, 0]], "relaxed_in": "r²SCAN", "starting_structure": "a calculated one from the Alexandria database"}, "ground_state": {"method": "r²SCAN", "program": "our DFT code", "energy_above_hull_meV_per_atom": 0, "magnetic_order": "none"}, "notes_on_the_results": {"notes": ["Part of Y 4d lies far down, among the s bands, which pull its lower mark down to −9.5 eV, and can pull its centre too, which comes out at −3.35 eV, so neither is given as a value.", "Within 1.5 eV of the Fermi level the density of states, per eV and atom and averaged over about 0.1 eV, is highest (0.77) at the upper end of that range. Unaveraged, it is under 0.002, as in a gap or a very light band, from about −3.77 to −1.27 eV."]}, "run_times": {"this_property": ["Our DFT code, r²SCAN single point with density of states (12 atoms, 6×6×6 k-mesh, 1,440-point k-mesh for the density of states): 67 s on 16 vCPUs (AMD EPYC)."]}}